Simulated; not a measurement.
{"formula": "HfRh2Si2", "space_group": "I4/mmm", "property": "Bader charges", "method": {"name": "r²SCAN, with Bader's analysis of the density", "program": "our DFT code", "known_error": "In our tests on over 100 crystals, our DFT code's and VASP's mean charges of an element differed by 0.01 e in the median, and by about 0.3 e at most, in perchlorates, where our DFT code's match a calculation with all the electrons."}, "notes": ["A Bader charge is not an oxidation state: in a salt it's usually smaller, and in an alloy it also counts how the atoms share the space.", "Our own script averages the atoms' charges, and gives any maximum of the density on a bond between two like atoms of a non-metal or metalloid to those atoms.", "Electrons between the atoms, as in an electride, count as an atom's unless the density has a maximum there.", "The values leave out spin–orbit coupling."], "values": {"mean_charges_e": {"Hf": 1.8, "Rh": -1.15, "Si": 0.25}, "mean_basin_volumes_Å3": {"Hf": 14.1, "Rh": 17.7, "Si": 12.8}}, "structure": {"cell": {"a": 3.907, "c": 9.85}, "sites": [["Hf", "2a", 0, 0, 0], ["Rh", "4d", 0, 0.5, 0.25], ["Si", "4e", 0, 0, 0.384]], "relaxed_in": "r²SCAN", "starting_structure": "a calculated one from the Open Quantum Materials Database"}, "ground_state": {"method": "r²SCAN", "program": "our DFT code", "energy_above_hull_meV_per_atom": 40, "magnetic_order": "none"}, "run_times": {"this_property": ["Our DFT code, r²SCAN single point with Bader charges (5 atoms, 1,125 k-points): 16 s on 4 vCPUs (AMD EPYC)."]}}